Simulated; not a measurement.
{"formula": "Ca2ScSbO6", "space_group": "P2_1/c", "property": "point defect", "of": {"defect": "Sc vacancy"}, "method": {"name": "r²SCAN supercell at one k-point, searched from several starting structures in PBEsol, corrected for its size, and set against HSE06's band edges", "program": "VASP 6.6.1, with our DFT code for the band edges and the permittivity, and pydefect 0.10.1 for the correction", "known_error": "This sort of defect wasn't checked systematically, but donors' levels deeper than 0.1 eV were 0.4 eV from measured ones on average, and anion vacancies' 0.6 eV, and localised holes were up to 0.8 eV too deep; formation energies were 0.5 eV off for Schottky and Frenkel pairs, nearly all in halides, and a like calculation of neutral oxygen vacancies was 0.8 eV off."}, "notes": ["Charges from +3 to −3 were calculated, in a supercell of 80 atoms whose images lie 11.0 Å apart. There, at one mean-value k-point, away from Γ, VASP relaxed 59 defect structures with PBEsol, and then, with r²SCAN, the best at each charge that the defect held. A relaxation stops, often at its first step in the second functional, once it is predicted to gain under 4 meV more in the first or 8 meV in the second, and that gain is counted. One that runs out of steps may have up to 50 meV left. The size correction (after Kumagai and Oba) uses a static permittivity of 16 to 21 by axis.", "The remaining notes are on the crystal's structure and ground state.", "The gap in r²SCAN is typically 20 to 30% too narrow, by our tests."], "caution": "Some of these results are doubtful; see the notes after them.", "structure": {"cell": {"a": 5.49, "b": 5.643, "c": 9.582, "beta": 124.96}, "sites": [["Ca", "4e", 0.2624, 0.05, 0.7497], ["Sc", "2a", 0, 0, 0], ["Sb", "2d", 0.5, 0, 0.5], ["O", "4e", 0.1615, 0.0329, 0.2574], ["O", "4e", 0.2583, 0.6974, 0.049], ["O", "4e", 0.3582, 0.211, 0.0519]], "relaxed_in": "r²SCAN", "starting_structure": "a calculated one from the Materials Project"}, "values": {"host_band_gap_eV": 5.78, "stable_charges": [3, 1, -2, -3], "further_charges_may_be_stable": true, "transition_levels": [{"charges": "+3/+1", "above_valence_band_eV": 0.95, "below_conduction_band_eV": 4.83}, {"charges": "+1/-2", "above_valence_band_eV": null, "below_conduction_band_eV": null}, {"charges": "-2/-3", "above_valence_band_eV": 1.94, "below_conduction_band_eV": 3.84, "kind": "hole localised at the defect"}], "formation_energy_with_fermi_level_at_valence_band_top_eV": {"+3": 2.42, "+1": 4.32, "0": 5.83, "-1": 7.79, "-2": 8.54, "-3": 10.48}, "formation_energy_with_fermi_level_in_mid_gap_eV": 1.81, "growth_for_these_energies": {"favours_the_defect": "most", "chemical_potentials_from_elements_at_0_K_eV": {"Sc": -8.6}, "in_equilibrium_with": ["O₂ gas at 1000 K and 1 bar", "solid CaO from the Materials Project", "solid Ca₂Sb₂O₇ from the Materials Project"]}, "opposite_growth": {"chemical_potentials_from_elements_at_0_K_eV": {"Sc": -5.45}, "in_equilibrium_with": ["elemental Sb", "solid CaO from the Materials Project", "solid CaSc₂O₄ from the Materials Project"], "adds_to_formation_energy_eV": 3.14}, "unpaired_electrons": {"+3": 0, "+1": 0, "-2": 1, "-3": 0}, "capture_of_a_carrier": {"charge_before": -2, "captures": "electron", "zero_phonon_line_eV": 3.84, "relaxation_energy_eV": 1.33, "mean_phonon_energy_meV": 54, "huang_rhys_factor": 24.4, "classical_barrier_to_nonradiative_capture_eV": 1.19, "emission_peak_if_radiative_eV": 2.51, "emission_width_at_300_K_eV": 0.72}}, "ground_state": {"method": "r²SCAN", "program": "our DFT code", "energy_above_hull_meV_per_atom": 0, "magnetic_order": "none"}, "notes_on_the_results": {"notes": ["Aligned by the mean electrostatic potential, HSE06's valence-band top lies 0.78 eV below r²SCAN's, and its conduction-band bottom 0.46 eV above r²SCAN's, whose gap is 4.54 eV with the supercell's settings. These values leave out spin–orbit coupling, which hardly changes the ground state's gap. Unless it is said below, a deep level stays put while those edges move, so its depth changes by that edge's shift.", "The level (+3/+1) is where those two charges cross, but the charge +2 may be stable between them, since its electron might trap itself in so polar a crystal, and no distortion that would trap it was calculated. The charge of +1 may not be stable at all, since the state at a charge of +2 may lie lower. The level (+1/−2) isn't settled, since if the localised hole comes out too deep, it comes out too near the valence band. The crossing (+1/−3) doesn't depend on that, and lies 1.54 eV above the valence-band top. At the level (−2/−3) the hole is localised on a single O (one with 3 Ca and 1 Sb neighbours). Its energy is taken from the orbital that it empties, in the distorted cell with that orbital filled, since r²SCAN would spread it out, and moves with the valence-band top from r²SCAN to HSE06.", "At a charge of −3, its 6 nearest O (at first 2.10 Å away) move about 0.1 Å outwards. At a charge of +1, one O atom nearby moves 1.8 Å, and then has 2 O at 1.46 to 1.51 Å. At a charge of +3, one O atom nearby moves 2.1 Å, into the empty site, and then has 2 O at 1.42 to 1.50 Å, while one other O atom moves 1.4 Å, and 4 atoms have between them formed 3 O–O bonds of 1.42 to 1.50 Å. At a charge of −2 the defect has the localised hole. 70% of its orbital is on one O, with 20% on another O nearby. The first O's bond to Sb, of 1.91 Å, lengthens by 0.07 Å, and its 3 bonds to Ca, of 2.22 to 2.98 Å, lengthen by between 0.05 and 0.39 Å. The O moves 0.28 Å relative to those neighbours.", "At a charge of −1 it or the atoms near it can rearrange, but the best such structure that was found misses being stable by 0.66 eV where it comes nearest: one O atom nearby moves 1.1 Å, and then has 1 O at 1.49 Å.", "At a charge of −2 the defect can capture an electron from the conduction-band bottom, which frees 3.84 eV. The atoms then move, by 3.1 amu^½ Å in mass-weighted distance, and give 1.33 eV to phonons, so the emission peaks at 2.51 eV. Of that relaxation, 0.37 eV is the correction for the cell's size, mostly for the ions' polarisation beyond it. The motion and its forces are only those within the cell. By the forces that set off that motion, the phonons' mean energy is 54 meV, and so the Huang–Rhys factor is 24. That makes the band 0.63 eV wide at half its height in the cold, and 0.72 eV at 300 K. The two states' parabolas cross 1.2 eV up, which is the classical barrier to capture without light. Any error in HSE06's gap passes into these energies. Stiff modes rule the phonons' mean energy, so the Huang–Rhys factor is a lower bound. The electron is taken from its band's edge, though by this method it first traps itself in this crystal, by 0.60 eV, which would lower the zero-phonon line by as much. In our tests in GaN, this method's emission peaks were 0.15 to 0.9 eV too low.", "At a charge of +2 at least one starting structure didn't settle, or rearranged the whole cell, and is left out. At a charge of −1 or above, the vacancy's holes can bond the anions around it in many ways. So further starting structures brought those anions together, or moved one towards the empty site. The most promising new structures, if any, were also relaxed in r²SCAN, and count where it finds them clearly lower. A still lower one isn't ruled out.", "Where this defect's charge is +3 or +1, an atom has left its site, or a carrier lies some way off, so the defect has no clear centre. The size correction's point charge is then put at whichever of several places, among the defect's parts, makes the correction largest. One point charge describes so extended a defect only roughly, so those energies and their levels are less sure.", "These further numbers aren't settled. A state at a charge of +2 isn't counted, since this method can't put a further, loosely held hole on the same footing as the trapped first one. If it is counted, then by r²SCAN's own states, at +3, +2, +1, 0, −1, −2 and −3, without the trapped one, the metastable (+3/+2) lies 0.98 eV above the valence-band top.", "By this method a hole also traps itself in the perfect crystal, by 0.64 eV, so no more than the rest of its depth binds it to the defect.", "These numbers aren't settled, and are only for information. Counted from the valence-band top, the runs put the level (+1/−2) at 1.41 eV.", "O₂ is taken as no richer than at 1000 K and 1 bar, and all else is at 0 K. With the Fermi level near enough to the conduction-band bottom its energy is below zero, so it would form until it had pushed the Fermi level back.", "The size correction reaches 1.5 eV, so the energy at a charge of −3 is less sure. Only the nearest neighbours are listed, so longer bonds may be left out. HSE06 often makes so wide a gap too narrow, by a few tenths of an eV or, in the widest, by over 2 eV, so levels may lie further from one edge or both than is given, and one just inside the true gap may be missed. The edges' error also passes into the formation energies of charged states, and of those with a shallow or localised carrier.", "Separate calculations, on this crystal or similar ones, suggest that, at a charge of −1, the vacancy may have a lower structure than this search found, in which an atom of another element has left its own site for the empty one. So the values that this is estimated to change most aren't given, and others may be off by some tenths of an eV. The other values and notes are for the structures that were found, which may persist behind a barrier that wasn't calculated."]}, "run_times": {"this_property": ["Our DFT code, r²SCAN single point (20 atoms, 36 k-points): 13 s on 4 vCPUs (AMD EPYC).", "Our DFT code, HSE06 single point with band energies (20 atoms, 24 k-points, bands at 1 k-point): 56 s on 16 vCPUs (AMD EPYC).", "Our DFT code, r²SCAN single point with band energies (20 atoms, 72 k-points, bands at 4 k-points): 20 s on 4 vCPUs (AMD EPYC).", "Our DFT code, r²SCAN DFPT Γ-point phonons, permittivity and Born charges with their ground state (20 atoms, 36 k-points, further k-points of its own for the field's response): 42 s on 16 vCPUs (AMD EPYC).", "pydefect, finite-size charge corrections, 71 runs: 2 to 5 s each on 4 vCPUs, summing to 3.3 min.", "Its runs, timed or not, include those on the perfect crystal, and any on an element, but not those behind its hull of competing phases."]}}